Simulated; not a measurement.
{"formula": "RbMnOsO6", "space_group": "P312", "property": "orbital make-up of the electronic states", "method": {"name": "r²SCAN, with Löwdin's projections of the states", "program": "our DFT code", "known_error": "In our tests on 61 crystals, our DFT code and VASP agreed within 0.05 eV on a centre and 1 point on a share nine times in ten, but another choice of orbitals often changes a share by 10 to 60% of itself, and typically moves a centre by 0.1 eV, or by 0.3 for an early metal's d and 0.7 for a metal's p."}, "notes": ["Our DFT code projects the states on free atoms' orbitals, made orthogonal by Löwdin's method, and our own script averages over energy, so counts and shares are approximate.", "A shell's centre is the mean energy of the middle 80% of its filled states, over all its element's atoms, and its marks are the means around their 10% and 90% points. Its count includes its share of the bonds, so a formally empty shell has one too.", "What a shell has below the lowest energy that is counted, as in the 2s bands of N, O and F, is left out, so its count can be short.", "Energies are from the valence-band top, and states are counted down to −12 eV, or −17 for Rb 4p. A shell may have gaps between its marks, so its centre is a mean and needn't be a level. Weight in a distant band can pull a mark far out, and the centre too.", "The shares of the highest filled and the lowest empty state are means over any states that are degenerate with them. Those within 0.3 eV can differ, since a flatter band nearby can outweigh that state.", "The rest of the states lies in shells that aren't named, such as most elements' outer s, or in no orbital, as between the atoms. Most metals' empty p shells aren't projected on, so their neighbours' counts and shares take in part of that weight.", "These states are calculated without spin–orbit coupling, which would split Os 5d and Rb 4p.", "The remaining notes are on the crystal's structure and ground state.", "With spin–orbit coupling a gap in r²SCAN is usually too narrow, so it needn't be nearer the real one than the gap without.", "The magnetic orders were compared without spin–orbit coupling, which is strong on Os, and can change which is lowest.", "r²SCAN can choose the wrong magnetic order, or give one to a crystal that really has none."], "caution": "The crystal's structure or ground state is in some doubt; see the notes after the results.", "structure": {"cell": {"a": 5.076, "c": 6.237}, "sites": [["Rb", "1a", 0, 0, 0], ["Mn", "1d", "1/3", "2/3", 0.5], ["Os", "1f", "2/3", "1/3", 0.5], ["O", "6l", 0.3986, 0.0002, 0.67]], "relaxed_in": "r²SCAN", "starting_structure": "a calculated one from the Alexandria database"}, "values": {"filled_shells": {"Rb 4p": {"electrons_per_atom": 6.0, "centre_eV": -9.28, "lower_mark_eV": -9.3, "upper_mark_eV": -8.9}, "Mn 3d": {"electrons_per_atom": 4.8, "centre_eV": -3.88, "lower_mark_eV": -6.7, "upper_mark_eV": -1.3}, "Os 5d": {"electrons_per_atom": 4.8, "centre_eV": -5.98, "lower_mark_eV": -7.1, "upper_mark_eV": -1.4}, "O 2p": {"electrons_per_atom": 4.8, "centre_eV": -3.7, "lower_mark_eV": -6.8, "upper_mark_eV": -1.7}}, "shares_within_0.3_eV_of_the_valence_band_top_percent": {"O 2p": 51, "Os 5d": 41, "Mn 3d": 5, "the rest": 4}, "shares_within_0.3_eV_of_the_conduction_band_bottom_percent": {"O 2p": 42, "Os 5d": 41, "Mn 3d": 14, "the rest": 3}, "shares_of_the_highest_filled_state_percent": {"O 2p": 52, "Os 5d": 40, "Mn 3d": 4, "the rest": 3}, "shares_of_the_lowest_empty_state_percent": {"Os 5d": 42, "O 2p": 36, "Mn 3d": 19, "the rest": 4}}, "ground_state": {"method": "r²SCAN", "program": "our DFT code", "energy_above_hull_meV_per_atom": 64, "magnetic_order": "antiferromagnetic"}, "notes_on_the_results": {"notes": ["The highest energy at which Rb 4p holds most of the states is −9.14 eV, and the next band begins 1.85 eV above that.", "The remaining notes are on the crystal's structure and ground state.", "In its magnetic order, a distortion shifts atoms by up to 0.05 Å, which is averaged out in the structure that is given.", "The ground state's band edges weren't searched for again with spin–orbit coupling, so its gap with that may be too wide.", "Without a U, the gap in r²SCAN of a compound with moments on an open d shell can be several times too narrow."]}, "run_times": {"this_property": ["Our DFT code, r²SCAN single point with density of states (36 atoms, 48 k-points, 384-point k-mesh for the density of states, spin-polarised): 13 min on 16 vCPUs (Intel Xeon)."]}}